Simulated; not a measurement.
{"series": "Responses to fields and strains: HfO2 with n Si on cation sites, in a cell of 32 formula units, as a (001) film at +2% strain", "what_changes": "the number n", "about": "These values are gathered from the members' own records, and the series may have further members that aren't given here. A pair of members is compared in the methods that have both. The methods disagree on it if two put it in opposite orders, each by more than any stated margin, and it's otherwise too close to tell if one is within that margin. Signs are counted likewise. A percentage is null where the mean size is within the margin. Agreement between methods doesn't show that they're right.", "quantities": [{"quantity": "the monoclinic phase's static permittivity normal to the film, with its long axis (when stress-free) in the film's plane and its twofold axis in the film's plane", "methods_and_checks": ["DFT, for one domain at 0 K, from structures that the learned potential PET-MAD proposed. Each functional has its own relaxations. Against measurements, the static permittivity of stress-free cells in r²SCAN+rVV10 had errors of −31 to +145% (8 values) in HfO2 and its alloys and −11 to +27% (6 values) in ZrO2 and its alloys."], "members": [{"member": "n = 0 (Hf32O64)", "r²SCAN+rVV10": 19.7, "r²SCAN": 20.2, "PBEsol": 20.9, "LDA": 20.0}, {"member": "n = 2 (Hf30Si2O64)", "r²SCAN+rVV10": 19.2, "r²SCAN": 19.7, "PBEsol": 20.1, "LDA": 19.4}], "agreement": {"margin": 0.2, "all methods": {"on_each_member's_sign": {"agree": 2, "disagree": 0}, "on_each_pair's_order": {"agree": 1, "disagree": 0}}, "r²SCAN against r²SCAN+rVV10": {"on_each_member's_sign": {"agree": 2, "disagree": 0}, "on_each_pair's_order": {"agree": 1, "disagree": 0}, "mean_difference": 0.5, "mean_absolute_difference_as_percent_of_the_mean_size": 2.6, "mean_absolute_difference_in_changes_between_members_as_percent_of_their_mean_size": 0.0}, "PBEsol against r²SCAN+rVV10": {"on_each_member's_sign": {"agree": 2, "disagree": 0}, "on_each_pair's_order": {"agree": 1, "disagree": 0}, "mean_difference": 1.05, "mean_absolute_difference_as_percent_of_the_mean_size": 5.4, "mean_absolute_difference_in_changes_between_members_as_percent_of_their_mean_size": 60.0}, "LDA against r²SCAN+rVV10": {"on_each_member's_sign": {"agree": 2, "disagree": 0}, "on_each_pair's_order": {"agree": 1, "disagree": 0}, "mean_difference": 0.25, "mean_absolute_difference_as_percent_of_the_mean_size": 1.3, "mean_absolute_difference_in_changes_between_members_as_percent_of_their_mean_size": 20.0}}}]}